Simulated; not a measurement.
{"formula": "RbPd2F5", "space_group": "Imma", "property": "phonon spectrum", "method": {"name": "harmonic phonons by finite displacements in r²SCAN", "program": "The DFT code for the forces and phonopy 4.13 for the interpolation, with our own scripts for the force constants and sums", "known_error": "In our tests of r²SCAN on magnetic insulators, mostly with a U, the highest optical frequency at Γ, without any longitudinal shift, was typically 1% from the measured one and at worst 35% (17 crystals), and the entropy, which lacks the spins' part, up to 22% too low (4)."}, "notes": ["The force constants are from frozen waves at 5 distinct wavevectors, on a superlattice that is at least 12 Å across.", "The LO–TO splitting is from Born charges and ε∞ found by perturbation theory with PBEsol+U, on the crystal as relaxed in PBEsol+U, with a U of 3.5 eV on Pd, so the longitudinal modes and the highest frequency are less sure than the rest.", "The optical frequencies at Γ are without the shift of the longitudinal modes.", "The sums over the modes are given whether or not the crystal survives to each temperature, and leave out anharmonicity, thermal expansion and the spins' part.", "An instability between the calculated wavevectors could be missed, as could a weak one to a uniform strain.", "The Debye temperature is that of a Debye spectrum with the same mean frequency, and can lie far from the usual one, which rests on the sound waves.", "The dispersion's lines are in the reciprocal axes of the conventional cell, and run from Γ up to the wave that doubles the primitive cell. A point with * is interpolated, which is least sure for the lowest branches, and can make a real mode imaginary. At ζ = 0 the longitudinal modes have their shift for that direction.", "Wavevectors q are in the reciprocal axes of the conventional cell.", "The remaining notes are on the crystal's structure and ground state.", "r²SCAN can choose the wrong magnetic order, or give one to a crystal that really has none."], "caution": "The crystal's structure or ground state is in some doubt; see the notes after the results.", "values": {"has_imaginary_modes": false, "highest_frequency_cm-1": 566, "optical_frequencies_at_gamma_cm-1": [46, 54, 59, 68, 69, 74, 87, 89, 95, 97, 101, 107, 110, 120, 121, 147, 149, 179, 182, 186, 186, 216, 223, 223, 224, 233, 242, 243, 264, 284, 291, 334, 337, 338, 339, 369, 379, 432, 478, 479, 508, 508, 516, 525, 526], "highest_longitudinal_frequency_at_gamma_cm-1": 566, "frequencies_at_zone_boundary_cm-1": {"q = (0, 0, 1)": [23, 25, 33, 46, 52, 63, 64, 71, 80, 82, 84, 84, 97, 101, 108, 111, 113, 126, 135, 142, 146, 175, 199, 203, 204, 207, 222, 228, 233, 280, 281, 291, 293, 293, 300, 315, 320, 332, 375, 379, 442, 462, 502, 503, 506, 512, 547, 563], "q = (0, 1/2, 1/2)": [38, 38, 45, 47, 55, 59, 60, 66, 75, 80, 88, 94, 94, 99, 99, 103, 117, 124, 141, 148, 164, 170, 189, 205, 213, 218, 230, 234, 236, 246, 258, 276, 290, 293, 297, 326, 338, 339, 386, 389, 443, 475, 497, 503, 509, 514, 525, 560], "q = (1/2, 0, 1/2)": [42, 42, 51, 53, 54, 66, 66, 71, 71, 77, 84, 88, 89, 102, 109, 114, 126, 126, 136, 140, 168, 186, 187, 204, 211, 211, 220, 232, 235, 245, 268, 278, 282, 297, 308, 316, 344, 356, 371, 379, 450, 451, 492, 502, 519, 525, 529, 534], "q = (1/2, 1/2, 0)": [45, 45, 51, 51, 56, 56, 74, 74, 84, 84, 90, 90, 91, 91, 103, 103, 111, 111, 154, 154, 165, 165, 197, 197, 216, 216, 234, 234, 247, 247, 258, 258, 285, 285, 311, 311, 349, 349, 387, 387, 451, 451, 498, 498, 522, 522, 532, 532]}, "dispersion_cm-1": {"(ζ, 0, 0)": {"ζ = 0": [0, 0, 0, 46, 54, 59, 68, 69, 87, 89, 91, 96, 97, 101, 107, 110, 120, 121, 147, 151, 179, 182, 186, 188, 216, 223, 223, 224, 233, 242, 243, 264, 284, 291, 334, 338, 339, 369, 372, 379, 432, 478, 479, 508, 508, 516, 526, 530], "ζ = 1/2*": [31, 37, 47, 47, 48, 69, 73, 74, 76, 79, 80, 94, 94, 97, 113, 119, 124, 125, 127, 146, 163, 184, 192, 198, 212, 212, 221, 232, 236, 255, 265, 267, 285, 292, 312, 317, 341, 363, 371, 379, 437, 470, 493, 506, 507, 509, 536, 540], "ζ = 1": [23, 25, 33, 46, 52, 63, 64, 71, 80, 82, 84, 84, 97, 101, 108, 111, 113, 126, 135, 142, 146, 175, 199, 203, 204, 207, 222, 228, 233, 280, 281, 291, 293, 293, 300, 315, 320, 332, 375, 379, 442, 462, 502, 503, 506, 512, 547, 563]}, "(0, ζ, 0)": {"ζ = 0": [0, 0, 0, 46, 54, 59, 68, 69, 74, 89, 94, 95, 97, 101, 108, 110, 120, 121, 149, 152, 179, 182, 186, 186, 216, 223, 224, 224, 233, 242, 243, 264, 284, 291, 334, 337, 338, 339, 369, 407, 432, 478, 479, 508, 516, 525, 526, 557], "ζ = 1/2*": [35, 38, 38, 49, 58, 59, 63, 69, 76, 79, 81, 92, 97, 102, 105, 105, 108, 136, 138, 148, 155, 167, 190, 205, 216, 218, 229, 237, 245, 251, 258, 260, 281, 285, 325, 327, 328, 338, 383, 399, 445, 457, 488, 512, 516, 520, 535, 549], "ζ = 1": [23, 25, 33, 46, 52, 63, 64, 71, 80, 82, 84, 84, 97, 101, 108, 111, 113, 126, 135, 142, 146, 175, 199, 203, 204, 207, 222, 228, 233, 280, 281, 291, 293, 293, 300, 315, 320, 332, 375, 379, 442, 462, 502, 503, 506, 512, 547, 563]}, "(0, 0, ζ)": {"ζ = 0": [0, 0, 0, 54, 59, 61, 68, 69, 74, 87, 89, 95, 97, 101, 107, 110, 121, 121, 147, 149, 179, 186, 186, 188, 216, 223, 223, 224, 233, 242, 243, 264, 290, 291, 337, 338, 339, 340, 369, 379, 432, 478, 479, 508, 516, 525, 526, 566], "ζ = 1/2*": [15, 30, 42, 52, 53, 65, 67, 68, 71, 79, 84, 86, 97, 99, 104, 112, 125, 126, 135, 139, 172, 175, 190, 196, 209, 219, 223, 230, 236, 252, 260, 271, 280, 307, 325, 326, 330, 336, 372, 379, 445, 455, 487, 516, 516, 519, 533, 564], "ζ = 1": [23, 25, 33, 46, 52, 63, 64, 71, 80, 82, 84, 84, 97, 101, 108, 111, 113, 126, 135, 142, 146, 175, 199, 203, 204, 207, 222, 228, 233, 280, 281, 291, 293, 293, 300, 315, 320, 332, 375, 379, 442, 462, 502, 503, 506, 512, 547, 563]}}, "density_of_states": {"bin_width_cm-1": 40, "percent_of_modes": [3, 16, 15, 7, 6, 12, 7, 6, 6, 4, 0, 4, 7, 5, 0]}, "mean_frequency_cm-1": 229, "mean_frequency_by_element_cm-1": {"Rb": 69, "Pd": 175, "F": 283}, "debye_temperature_of_the_mean_frequency_K": 440, "widest_gap_cm-1": 25, "branch_groups": [{"branches": 40, "range_cm-1": [0, 407], "kinetic_energy_percent": {"F": 57, "Pd": 28, "Rb": 15}}, {"branches": 8, "range_cm-1": [432, 566], "kinetic_energy_percent": {"F": 88, "Pd": 12}}], "zero_point_energy_meV_per_atom": 42.6, "vibrational_free_energy_meV_per_atom": {"50 K": 42, "100 K": 38, "200 K": 20, "298 K": -8, "600 K": -132, "1000 K": -356}, "vibrational_entropy_J_per_K_mol_atoms": {"50 K": 4.5, "100 K": 11.4, "200 K": 22.7, "298 K": 30.9, "600 K": 47.1, "1000 K": 59.6}, "isochoric_heat_capacity_J_per_K_mol_atoms": {"50 K": 7.1, "100 K": 13.0, "200 K": 19.3, "298 K": 21.9, "600 K": 24.1, "1000 K": 24.6}, "isochoric_specific_heat_at_298_K_J_per_g_K": 0.445, "mean_on_site_force_constant_N_per_m": {"Rb": 27, "Pd": 306, "F": 114}, "rms_displacement_along_one_axis_at_298_K_Å": {"Rb": 0.166, "Pd": 0.108, "F": 0.152}, "rms_displacement_along_one_axis_at_0_K_Å": {"Rb": 0.057, "Pd": 0.039, "F": 0.07}, "rms_displacement_by_axis_at_298_K_Å": {"Rb": {"a": 0.157, "b": 0.13, "c": 0.203}, "Pd": {"a": 0.113, "b": 0.099, "c": 0.11}, "F": {"a": 0.155, "b": 0.144, "c": 0.157}}}, "structure": {"cell": {"a": 6.306, "b": 7.747, "c": 10.636}, "sites": [["Rb", "4e", 0, 0.25, 0.6007], ["Pd", "4a", 0, 0, 0], ["Pd", "4c", 0.25, 0.25, 0.25], ["F", "4e", 0, 0.25, 0.9098], ["F", "16j", 0.2341, 0.0705, 0.381]], "relaxed_in": "r²SCAN", "starting_structure": "a calculated one from the Materials Project"}, "ground_state": {"method": "r²SCAN", "program": "dft", "energy_above_hull_meV_per_atom": 4, "magnetic_order": "antiferromagnetic"}, "notes_on_the_results": {"notes": ["The zone's boundary is listed only where a wave doubles the cell. The softest mode there has 47% of its kinetic energy on F, 31% on Pd and 22% on Rb. F moves furthest.", "The forces are those of its calculated antiferromagnetic order at 0 K.", "The remaining notes are on the crystal's structure and ground state.", "Without a U, the gap in r²SCAN of a compound with moments on an open d shell can be several times too narrow."]}, "run_times": {"this_property": ["r²SCAN single point, 69 runs (spin-polarised): from 29 s (16 atoms, 256 k-points) to 2.6 min (32 atoms, 128 k-points) on 16 vCPUs, summing to 1.9 h.", "PBEsol+U single point, 4 runs (16 atoms, spin-polarised): from 8 s (3×3×3 k-mesh, light settings) to 15 s (45 k-points) on 4 vCPUs (AMD EPYC), summing to 45 s.", "PBEsol+U single point (16 atoms, 144 k-points, spin-polarised): 12 s on 16 vCPUs (AMD EPYC).", "PBEsol+U search for the lowest filling of the orbitals, 2 runs (16 atoms, 16 k-points, spin-polarised, light settings): 8 to 9 s each on 4 vCPUs (AMD EPYC).", "PBEsol+U relaxation (16 atoms, 45 k-points, spin-polarised, 5 steps): 13 s on 16 vCPUs (AMD EPYC).", "PBEsol+U single point with band energies, 2 runs (16 atoms, 144 k-points, spin-polarised): 18 s (bands at 82 k-points) and 23 s (bands at 92 k-points) on 16 vCPUs (AMD EPYC).", "PBEsol+U DFPT permittivity and Born charges with their ground state (16 atoms, 72 k-points, further k-points of its own for the field's response, spin-polarised): 50 s on 16 vCPUs (AMD EPYC).", "phonopy, phonon spectrum and thermal properties from given force constants (16 atoms): 5 s on 4 vCPUs (AMD EPYC).", "phonopy, phonon density of states from given force constants (16 atoms): 3 s on 4 vCPUs (AMD EPYC).", "phonopy, phonon dispersion from given force constants (16 atoms): 2 s on 4 vCPUs (AMD EPYC).", "Together these used 31 vCPU-hours."]}}